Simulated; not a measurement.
{"formula": "Li2CuPdCl6", "space_group": "P1", "property": "effective masses", "method": {"name": "r²SCAN without spin–orbit coupling or phonons, as the bare bands' conductivity masses, averaged over each edge's carriers at 300 K", "program": "The DFT code and BoltzTraP2 26.3.1"}, "notes": ["A carrier's mass is the harmonic mean over directions.", "The distance to the next band is the least at one k-point, among the states within 0.1 eV of the edge.", "The moments are held in their order, which a real crystal may have lost at 300 K. Another order, even of nearly the same energy, can halve or double a heavy mass.", "The remaining notes are on the crystal's structure and ground state.", "r²SCAN binds monovalent Cu in halides too weakly against divalent Cu and the metal, by 0.3 to 0.5 eV for each Cu atom in our tests against measurement. So it makes the real CuCl, CuBr and CuI unstable, and halides with less Cu too stable.", "r²SCAN can choose the wrong magnetic order, or give one to a crystal that really has none."], "caution": "Some of these results are doubtful; see the notes after them.", "structure": {"cell": {"a": 6.201, "b": 6.305, "c": 6.848, "alpha": 73.52, "beta": 61.15, "gamma": 62.37}, "sites": [["Li", "1a", 0, 0, 0], ["Li", "1a", 0.4185, 0.5362, 0.4756], ["Cu", "1a", 0.1043, 0.2306, 0.4396], ["Pd", "1a", 0.6237, 0.7388, 0.9303], ["Cl", "1a", -0.0079, 0.842, 0.7109], ["Cl", "1a", 0.2583, 0.6385, 0.1645], ["Cl", "1a", 0.2998, 0.1899, 0.6568], ["Cl", "1a", 0.5291, 0.9531, 0.2076], ["Cl", "1a", 0.7047, 0.5256, 0.6586], ["Cl", "1a", 0.8922, 0.2924, 0.2297]], "relaxed_in": "r²SCAN", "starting_structure": "a calculated one from the Alexandria database"}, "values": {"electron_mass_mₑ": 5.1, "electron_masses_by_direction_mₑ": {"at 22° from c": 3.9, "at 17° from [1−10]": 4.2, "at 25° from [11−1]": 11}, "electron_density_of_states_mass_mₑ": 5.9, "effective_density_of_conduction_states_at_300_K_per_cm3": 3.6e+20, "distance_to_the_next_conduction_band_of_its_spin_eV": 0.9, "hole_mass_mₑ": 3.1, "hole_masses_by_direction_mₑ": {"at 7° from [1−11]": 1.4, "at 13° from [1−1−1]": 8.3, "at 14° from [110]": 10}, "hole_density_of_states_mass_mₑ": 4.2, "effective_density_of_valence_states_at_300_K_per_cm3": 2.2e+20, "distance_to_the_next_valence_band_of_its_spin_eV": 0.1}, "ground_state": {"method": "r²SCAN", "program": "dft", "energy_above_hull_meV_per_atom": 51, "magnetic_order": "antiferromagnetic"}, "notes_on_the_results": {"notes": ["HSE06 puts a band edge in another valley, so the masses may differ from these.", "The gap of these bands, 0.61 eV, is well under HSE06's, 2.04, but HSE06 can overstate the gaps of such compounds, so either may be the nearer.", "The magnetic cell is twice as large as the crystal's primitive cell. That folds the bands, so the next band can be the same one, brought from another wavevector.", "The remaining notes are on the crystal's structure and ground state.", "The crystal's relaxation moved far from the starting structure.", "Without a U, the gap in r²SCAN of a compound with moments on an open d shell can be several times too narrow."], "on_the_method": {"known_error": "We have no test on magnets or on bands as narrow as its electrons' and holes', whose masses depend strongly on the functional, and whose real carriers often hop as small polarons."}}, "run_times": {"this_property": ["r²SCAN single point with band energies, 5 runs (20 atoms, 105 k-points, spin-polarised): from 27 s (bands at 74 k-points) to 5.1 min (bands at 320 k-points) on 16 vCPUs, summing to 13 min.", "BoltzTraP2, band interpolation and Boltzmann transport (20 atoms, 12 bands, 609 irreducible k-points): 10 s on 4 vCPUs (Intel Xeon).", "Together these used 3.6 vCPU-hours."]}}